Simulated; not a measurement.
{"formula": "ScVO4", "space_group": "I4_1/amd", "property": "infrared spectrum", "method": {"name": "r²SCAN, from the harmonic vibrations at Γ and the Born charges", "program": "dft", "known_error": "In our tests of r²SCAN on 200 measured infrared and Raman lines of 41 crystals, half of the frequencies were within 1.6% and nine in ten within 7%, soft ones worst, but no intensity was compared with a measurement."}, "notes": ["By symmetry, the optical modes are 2A1g + 4B1g + B2g + 5Eg, seen in Raman spectra alone; 3A2u + 4Eu, seen in infrared spectra alone; and A1u + A2g + B1u + 2B2u, seen in neither.", "The lines are at their harmonic, transverse frequencies. Stability away from Γ wasn't calculated. Only some are described one by one, mostly the strongest. Intensities are areas, averaged over directions and for a mole of the formula as it's written. A relative one has the largest as 100, and is null where symmetry forbids the line. Brackets give the direction of the field that is absorbed. Only the main shares of the kinetic energy are given.", "The remaining notes are on the crystal's structure and ground state.", "In our tests on thirteen oxides of pentavalent V, the gap in r²SCAN was from 13% narrower than the measured one to 30% wider, and more often wider."], "structure": {"origin_choice": 2, "cell": {"a": 6.78, "c": 6.118}, "sites": [["Sc", "4a", 0, 0.75, 0.125], ["V", "4b", 0, 0.25, 0.375], ["O", "16h", 0, 0.0571, 0.197]], "relaxed_in": "r²SCAN", "starting_structure": "a measured one from the Crystallography Open Database"}, "values": {"infrared_active_lines": 7, "strongest_line_cm-1": 788, "its_intensity_km_per_mol": 3383, "total_intensity_km_per_mol": 7418, "highest_polar_longitudinal_frequency_cm-1": 975, "lines": [{"frequency_cm-1": 104, "symmetry": "B1u", "relative_intensity": null, "raman_active": false, "kinetic_energy": "O 100%", "motion": "turns VO₄ groups"}, {"frequency_cm-1": 191, "symmetry": "A2u (∥ c)", "relative_intensity": 31, "raman_active": false, "kinetic_energy": "Sc 57%, O 43%", "motion": "stretches Sc–O"}, {"frequency_cm-1": 268, "symmetry": "Eu (⊥ c)", "relative_intensity": 37, "raman_active": false, "kinetic_energy": "Sc 71%, O 21%", "motion": "stretches Sc–O"}, {"frequency_cm-1": 788, "symmetry": "Eu (⊥ c)", "relative_intensity": 100, "raman_active": false, "kinetic_energy": "O 68%, V 32%", "motion": "stretches V–O antisymmetrically"}, {"frequency_cm-1": 817, "symmetry": "A2u (∥ c)", "relative_intensity": 51, "raman_active": false, "kinetic_energy": "O 61%, V 38%", "motion": "stretches V–O antisymmetrically"}, {"frequency_cm-1": 939, "symmetry": "A1g", "relative_intensity": null, "raman_active": true, "kinetic_energy": "O 100%", "motion": "stretches V–O symmetrically"}], "all_absorbing_lines_cm-1": [191, 200, 268, 321, 454, 788, 817], "their_relative_intensities": [31, 0, 37, 0, 1, 100, 51]}, "ground_state": {"method": "r²SCAN", "program": "dft", "energy_above_hull_meV_per_atom": 0, "magnetic_order": "none"}, "notes_on_the_results": {"notes": ["The Born charges, as means over directions and each element's atoms, are 4.59 for Sc, 4.14 for V and −2.18 for O."]}, "run_times": {"this_property": ["r²SCAN DFPT Γ-point phonons, permittivity and Born charges with their ground state (12 atoms, 4×4×4 k-mesh): 69 s on 16 vCPUs (AMD EPYC)."]}}